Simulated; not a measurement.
{"formula": "AuAlTe2", "space_group": "P1", "property": "Mössbauer parameters", "of": {"nucleus": "197Au"}, "method": {"name": "r²SCAN+rVV10", "program": "dft", "known_error": "Those of linear gold(I) were 11 to 38% too small, and those of square-planar gold(III) up to 1.9 mm/s off, most of all where the measured one is near zero."}, "notes": ["Spin–orbit coupling is left out, which can move the gradients at and beside Au and Te. In our tests it moved some heavy elements' by next to nothing, and Bi's in Bi₂Se₃ by over half.", "The remaining notes are on the crystal's structure and ground state.", "Without spin–orbit coupling, a narrow gap in r²SCAN+rVV10 of a compound of Sb, Te, Hg or Tl can be too wide as well as too narrow."], "values": {"sites": {"Au1": {"isomer_shift_mm_per_s": null, "quadrupole_splitting_mm_per_s": 3.73, "Vzz_1e21_V_per_m2": 35.0, "asymmetry": 0.17, "Vzz_axis": "at 65° to its shortest bond (to Al)"}, "Au2": {"isomer_shift_mm_per_s": null, "quadrupole_splitting_mm_per_s": 3.98, "Vzz_1e21_V_per_m2": 36.9, "asymmetry": 0.33, "Vzz_axis": "at 60° to its shortest bond (to Al)"}}}, "structure": {"cell": {"a": 6.104, "b": 6.203, "c": 6.497, "alpha": 84.17, "beta": 87.1, "gamma": 90.33}, "sites": [["Au", "1a", 0, 0, 0], ["Au", "1a", 0.3577, 0.4255, 0.8687], ["Al", "1a", 0.3966, 0.0559, 0.4142], ["Al", "1a", 0.4071, 0.0209, 0.9009], ["Te", "1a", 0.1202, 0.3205, 0.2197], ["Te", "1a", 0.1418, 0.7823, 0.6772], ["Te", "1a", 0.6156, 0.7958, 0.1842], ["Te", "1a", 0.6692, 0.2647, 0.626]], "relaxed_in": "r²SCAN+rVV10", "starting_structure": "a calculated one from the Alexandria database"}, "ground_state": {"method": "r²SCAN+rVV10", "program": "dft", "energy_above_hull_meV_per_atom": 56, "magnetic_order": "none"}, "notes_on_the_results": {"notes": ["The parameters are for atoms at rest. Velocities are for the γ ray of 77.3 keV. The splitting has the sign of eQVzz, for the ground level's tabulated quadrupole moment Q of +547 mb (Stone, IAEA, INDC(NDS)-0833, 2021). A site's number counts its element's sites in the structure's order.", "At Au1 the isomer shift comes out as +1.28 mm/s.", "At Au2 the isomer shift comes out as +1.65 mm/s.", "By Löwdin's projections in the DFT code, Au1's d orbitals hold 9.71 electrons, and dxy + dx²−y² − (dxz + dyz)/2 − dz² is −0.10, with z along the axis of Vzz; Au2's d orbitals hold 9.71 electrons, and dxy + dx²−y² − (dxz + dyz)/2 − dz² is −0.09, with z along the axis of Vzz. These counts move charge from anions to cations, so they compare only between sites with like neighbours, and to about 0.03 electron. A positive imbalance makes Vzz more positive, but uneven p orbitals, which aren't counted, often outweigh it.", "The isomer shift is against a source in Pt, from the density at the nucleus by a straight line that is fitted to the measured shifts of 12 sites. It misses those by nearly a fifth of their range, so the shift isn't given as a value.", "The remaining notes are on the crystal's structure and ground state.", "Another structure of this formula, one from OQMD in space group Ibam, lies 49 meV per atom below the crystal."]}, "run_times": {"this_property": ["r²SCAN+rVV10 single point with electric field gradients (8 atoms, 168 k-points): 47 s on 4 vCPUs (Intel Xeon).", "r²SCAN+rVV10 single point (8 atoms, 168 k-points): 20 s on 16 vCPUs (AMD EPYC).", "Together these used 8.5 vCPU-minutes."]}}